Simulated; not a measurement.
{"formula": "Yb5Si3C", "space_group": "P6_3/mcm", "property": "relaxed structure and formation energy", "method": {"name": "r²SCAN", "program": "our DFT code", "known_error": "On alloys and other crystals with few anions or none in our tests, it missed measured formation enthalpies by 0.05 eV per atom and volumes by 1.5% on average. Its competing phases and elements may have used any of our builds. Put on one zero, their energies agreed within 0.13 meV per atom in nine of ten, but about one magnetic run in fifty ended in another state."}, "notes": ["A learned potential took the relaxation's first steps, and DFT finished it. No distortion of lower symmetry was looked for, except any that an order of spins or orbitals brings, so the crystal may be unstable against one.", "The values with spin–orbit coupling rest on a further run, with no atom moved. All the others leave it out. In our tests on six compounds, our DFT code and VASP differed by 0.01 eV per atom on average in the coupling's effect on the formation energy.", "The hull is built from a list of measured and predicted phases of these elements, in the same method. Most of those were relaxed by a learned potential and then loosely by DFT, which in a few left the potential's cell as it was.", "A label such as Yb1 counts that element's sites, in the structure's order.", "Our list of phases has no other structure of this formula, so none was compared.", "r²SCAN binds trivalent Yb too weakly, by about 0.6 eV for each Yb atom beyond its usual error, and divalent YbCl₂ by 0.4, in our tests against measurement. It also puts Yb's filled 4f levels too high, which narrows the gap of a compound of divalent Yb or closes it."], "caution": "Some of these results are doubtful; see the notes after them.", "structure": {"cell": {"a": 8.446, "c": 6.24}, "sites": [["Yb", "4d", "1/3", "2/3", 0], ["Yb", "6g", 0.2221, 0, 0.25], ["Si", "6g", 0.5817, 0, 0.25], ["C", "2b", 0, 0, 0]], "relaxed_in": "r²SCAN", "before_relaxation": {"source": "a calculated one from the Materials Project", "space_group": "P6_3/mcm", "cell": {"a": 8.907, "c": 5.961}, "sites": [["Yb", "4d", "1/3", "2/3", 0], ["Yb", "6g", 0.2237, 0, 0.25], ["Si", "6g", 0.5766, 0, 0.25], ["C", "2b", 0, 0, 0]]}}, "values": {"formation_energy_eV_per_atom": -0.482, "energy_above_hull_meV_per_atom": 142, "cohesive_energy_eV_per_atom": 4.01, "band_gap_eV": 0.0, "states_at_fermi_level_per_eV_per_atom": null, "unenhanced_sommerfeld_coefficient_mJ_per_K2_per_mol_of_atoms": null, "density_g_per_cm3": 8.28, "volume_Å3_per_atom": 21.42, "magnetic_order": "none", "kind_of_order_is_decided_in_this_method": false, "list_of_orders": [{"order": "no moments", "energy_meV_per_magnetic_atom": -0.7}, {"order": "spins opposed in 2/3 of the Yb2–Yb2 pairs at 3.26 Å and none at 4.88 Å (0.2 μB on only 4/5 of the Yb)", "energy_meV_per_magnetic_atom": -0.4}, {"order": "spins opposed in half of the Yb1–Yb1 pairs at 3.11 Å", "energy_meV_per_magnetic_atom": -0.4}, {"order": "spins opposed in all of the Yb1–Yb1 pairs at 3.11 Å, 2/3 of the Yb2–Yb2 pairs at 3.26 Å and 1/3 at 4.88 Å (0.3 μB on only 3/5 of the Yb)", "energy_meV_per_magnetic_atom": -0.3}, {"order": "parallel spins (0.2 μB on Yb)", "energy_meV_per_magnetic_atom": 0}], "formation_energy_with_spin_orbit_eV_per_atom": -0.538, "band_gap_with_spin_orbit_eV": 0.0, "states_at_fermi_level_with_spin_orbit_per_eV_per_atom": null, "dimensions_of_bonding": 3, "is_polar": false, "nearest_neighbours_Å": {"Yb–C": 2.44, "Yb–Si": 2.98}, "neighbours": {"Yb1": "6 Si at 2.98 Å and 2 Yb at 3.12 Å", "Yb2": "2 C at 2.44 Å (79° apart), 5 Si (1 at 3.04, 2 at 3.06 and 2 at 3.53 Å) and 2 Yb at 3.25 Å", "Si": "9 Yb (7 at 2.98 to 3.06 and 2 at 3.53 Å) and 2 Si at 3.41 Å", "C": "6 Yb at 2.44 Å [CYb₆ octahedron, angles 84 to 96°]"}, "lowest_mixture_of_other_formulas": [{"formula": "Yb5Si3", "space_group": "I4/mcm", "share_of_atoms": 0.415, "formation_energy_eV_per_atom": -0.662, "structure_is_by_analogy": true}, {"formula": "Yb5Si4", "space_group": "Pnma", "share_of_atoms": 0.4, "formation_energy_eV_per_atom": -0.713, "structure_is_from": "the Materials Project"}, {"formula": "Yb2C3", "space_group": "P2_1/c", "share_of_atoms": 0.185, "formation_energy_eV_per_atom": -0.347, "structure_is_by_analogy": true}], "energy_above_that_mixture_meV_per_atom": 142}, "notes_on_the_results": {"notes": ["The formation energy is relative to fcc Yb, diamond Si and graphite.", "The relaxed crystal is itself among the listed phases, one from the Materials Project, and the Materials Project or the COD lists a sample in its space group.", "The magnetic order is undecided, since the lowest states are too close to rank with confidence. One of them has a net moment of 0.5 μB per formula unit, and the values are for another.", "This is the lowest state found from 51 collinear starts. The list's distances and energies, per magnetic atom, are from rougher runs with fewer k-points, on the structure relaxed from parallel spins. With the two compared states relaxed and with the full k-points, this state lies 1.4 meV per magnetic atom below parallel spins. The list leaves out further states, from −0.3 up. The atoms that count as magnetic here are 4/5 of the Yb.", "No value is given for the states at the Fermi level or the Sommerfeld coefficient, since the states vary too steeply with energy there for an average to describe them."]}, "run_times": {"relaxation_and_ground_state": ["Our DFT code, r²SCAN single point, 3 runs (18 atoms): from 26 s (150 k-points, light settings) to 31 s (36 k-points, spin-polarised) on 4 vCPUs, summing to 86 s.", "Our DFT code, r²SCAN single point, 107 runs (spin-polarised): from 8 s to 9.5 min (both of those: 18 atoms, 150 k-points, light settings) on 16 vCPUs, summing to 2.3 h.", "Our DFT code, r²SCAN relaxation, 2 runs (18 atoms): 17 s (288 k-points, 4 steps) and 32 s (150 k-points, spin-polarised, 6 steps) on 16 vCPUs (AMD EPYC).", "Our DFT code, r²SCAN single point with band energies (18 atoms, 175 k-points, bands at 78 k-points): 19 s on 16 vCPUs (AMD EPYC).", "Our DFT code, r²SCAN single point with density of states (18 atoms, 80 k-points, 640-point k-mesh for the density of states): 20 s on 16 vCPUs (AMD EPYC).", "Our DFT code, r²SCAN+SOC single point with density of states (18 atoms, 80 k-points, 640-point k-mesh for the density of states): 38 s on 16 vCPUs (AMD EPYC).", "Together these used 37 vCPU-hours."]}}